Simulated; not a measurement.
{"formula": "La5S6", "space_group": "C2/m", "property": "plasma frequency and Fermi velocity", "method": {"name": "r²SCAN+rVV10", "program": "The DFT code and BoltzTraP2 26.3.1", "known_error": "In our tests on 28 metals, its plasma frequencies missed the measured ones by 13% in the median and were mostly too high, most of all in the magnets Fe and FeSn, at 1.7 and 2.6 times the measured."}, "notes": ["BoltzTraP2 interpolated the bands from 1550 irreducible k-points. The sums over the Fermi surface are at 300 K, without spin–orbit coupling. The plasma frequency is Drude's, unscreened. All electrons are taken to have one mean free path λ, which isn't calculated. Correlations that make electrons heavier are left out."], "structure": {"cell": {"a": 7.2, "b": 12.432, "c": 7.141, "beta": 109.43}, "sites": [["La", "2a", 0, 0, 0], ["La", "4g", 0, 0.3382, 0], ["La", "4h", 0, 0.167, 0.5], ["S", "4i", 0.2465, 0, 0.7464], ["S", "8j", 0.2459, 0.1689, 0.2458]], "relaxed_in": "r²SCAN+rVV10", "starting_structure": "a calculated one from the Alexandria database"}, "values": {"plasma_frequency_eV": 3.55, "rms_fermi_velocity_1e5_m_per_s": 5.38, "resistivity_times_mean_free_path_1e-16_ohm_m2": 21.6, "lowest_plasma_frequency_eV": 3.19, "highest_plasma_frequency_eV": 3.91, "resistivity_times_mean_free_path_along_best_axis_1e-16_ohm_m2": 17.8, "resistivity_times_mean_free_path_along_worst_axis_1e-16_ohm_m2": 27.2}, "ground_state": {"method": "r²SCAN+rVV10", "program": "dft", "energy_above_hull_meV_per_atom": 62, "magnetic_order": "none"}, "notes_on_the_results": {"notes": ["The plasma frequency is 3.91 eV at 11° from the normal to the ab plane, 3.52 along b and 3.19 at 11° from a, with a root mean square of 3.55. On their own k-mesh, these sums have 0.46 states per eV and atom at the Fermi level.", "The resistivity times λ is 17.8 × 10⁻¹⁶ Ω m² at 11° from the normal to the ab plane, 21.7 along b and 27.2 at 11° from a, with a harmonic mean of 21.6."]}, "run_times": {"this_property": ["r²SCAN+rVV10 single point with band energies, 7 runs (11 atoms, 180 k-points): from 14 s (bands at 88 k-points) to 66 s (bands at 1,550 k-points) on 16 vCPUs (AMD EPYC), summing to 3.5 min.", "BoltzTraP2, band interpolation and Boltzmann transport, 4 runs (11 atoms, 5 bands): from 2 s (88 irreducible k-points) to 10 s (1,550 irreducible k-points) on 4 vCPUs (AMD EPYC), summing to 19 s.", "Together these used 58 vCPU-minutes."]}}